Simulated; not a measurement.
{"formula": "Cs2NiP2S6", "space_group": "P2_1/c", "property": "shifts of the vibrations at Γ with pressure", "method": {"name": "harmonic modes at Γ, from force constants by displacements in r²SCAN+rVV10, in cells with 2% less and more volume, with the shape and atoms relaxed, in the same magnetic order", "program": "The DFT code, with our own scripts for the modes and their slopes", "known_error": "We haven't tested a magnet's slopes against measurement, but in 14 insulators without moments, half of 62 measured slopes, all under 10 cm⁻¹ per GPa, were met within 0.4."}, "notes": ["A Grüneisen parameter is −d ln ν/d ln V, and a slope is that times the frequency over the bulk modulus, both at zero pressure and 0 K.", "Under 50 cm⁻¹ neither a Grüneisen parameter nor a slope counts as a value, since a small error in the forces can change them much.", "In our tests, two codes' Grüneisen parameters differed by up to 0.15 for lines above 170 cm⁻¹, and mostly by up to 0.4 for those from 90 to 150, and none under 90 was compared. For a line near 90 cm⁻¹ that pressure softens fast, they were −5.9 and −4.4.", "Polar modes are taken at their transverse frequencies.", "The cell's angles change too, so the axes' changes needn't add up to the volume's.", "The remaining notes are on the crystal's structure and ground state.", "Without a U, the gap in r²SCAN+rVV10 of a compound with moments on an open d shell can be several times too narrow.", "r²SCAN+rVV10 can choose the wrong magnetic order, or give one to a crystal that really has none."], "values": {"highest_mode_slope_cm-1_per_GPa": 5.1, "highest_mode_gruneisen_parameter": 0.17, "least_gruneisen_parameter_of_modes_from_50_cm-1": 0.01, "modes": [{"frequency_cm-1": 33, "symmetry": "Au", "allowed_in": "infrared", "gruneisen_parameter": null, "slope_cm-1_per_GPa": null, "kinetic_energy_and_motion": "Cs 41%, S 34%"}, {"frequency_cm-1": 41, "symmetry": "Au", "allowed_in": "infrared", "gruneisen_parameter": null, "slope_cm-1_per_GPa": null, "kinetic_energy_and_motion": "S 49%, Cs 17%, Ni 17%"}, {"frequency_cm-1": 41, "symmetry": "Ag", "allowed_in": "Raman", "gruneisen_parameter": null, "slope_cm-1_per_GPa": null, "kinetic_energy_and_motion": "Cs 97%"}, {"frequency_cm-1": 46, "symmetry": "Au", "allowed_in": "infrared", "gruneisen_parameter": null, "slope_cm-1_per_GPa": null, "kinetic_energy_and_motion": "Cs 78%"}, {"frequency_cm-1": 46, "symmetry": "Bg", "allowed_in": "Raman", "gruneisen_parameter": null, "slope_cm-1_per_GPa": null, "kinetic_energy_and_motion": "Cs 97%"}, {"frequency_cm-1": 50, "symmetry": "Ag", "allowed_in": "Raman", "gruneisen_parameter": null, "slope_cm-1_per_GPa": null, "kinetic_energy_and_motion": "Cs 89%"}, {"frequency_cm-1": 52, "symmetry": "Bg", "allowed_in": "Raman", "gruneisen_parameter": 2.6, "slope_cm-1_per_GPa": 6.8, "kinetic_energy_and_motion": "Cs 88%"}, {"frequency_cm-1": 53, "symmetry": "Ag", "allowed_in": "Raman", "gruneisen_parameter": 2.9, "slope_cm-1_per_GPa": 7.4, "kinetic_energy_and_motion": "Cs 85%"}, {"frequency_cm-1": 56, "symmetry": "Bu", "allowed_in": "infrared", "gruneisen_parameter": 3.0, "slope_cm-1_per_GPa": 8.4, "kinetic_energy_and_motion": "Cs 78%"}, {"frequency_cm-1": 65, "symmetry": "Bu", "allowed_in": "infrared", "gruneisen_parameter": 2.8, "slope_cm-1_per_GPa": 9.0, "kinetic_energy_and_motion": "Cs 39%, S 32%, Ni 20%"}, {"frequency_cm-1": 68, "symmetry": "Bu", "allowed_in": "infrared", "gruneisen_parameter": 2.7, "slope_cm-1_per_GPa": 8.9, "kinetic_energy_and_motion": "Cs 61%, S 23%"}, {"frequency_cm-1": 68, "symmetry": "Bg", "allowed_in": "Raman", "gruneisen_parameter": 2.5, "slope_cm-1_per_GPa": 8.2, "kinetic_energy_and_motion": "S 52%, Cs 43%"}, {"frequency_cm-1": 70, "symmetry": "Au", "allowed_in": "infrared", "gruneisen_parameter": 3.0, "slope_cm-1_per_GPa": 10.4, "kinetic_energy_and_motion": "Cs 61%, S 24%"}, {"frequency_cm-1": 74, "symmetry": "Bu", "allowed_in": "infrared", "gruneisen_parameter": 2.6, "slope_cm-1_per_GPa": 9.3, "kinetic_energy_and_motion": "S 38%, Cs 28%, Ni 23%"}, {"frequency_cm-1": 77, "symmetry": "Bg", "allowed_in": "Raman", "gruneisen_parameter": 2.2, "slope_cm-1_per_GPa": 8.3, "kinetic_energy_and_motion": "Cs 65%, S 32%"}, {"frequency_cm-1": 79, "symmetry": "Au", "allowed_in": "infrared", "gruneisen_parameter": 2.5, "slope_cm-1_per_GPa": 9.4, "kinetic_energy_and_motion": "Cs 52%, S 25%, Ni 16%"}, {"frequency_cm-1": 81, "symmetry": "Ag", "allowed_in": "Raman", "gruneisen_parameter": 2.8, "slope_cm-1_per_GPa": 10.9, "kinetic_energy_and_motion": "S 71%, Cs 22%"}, {"frequency_cm-1": 110, "symmetry": "Ag", "allowed_in": "Raman", "gruneisen_parameter": 1.3, "slope_cm-1_per_GPa": 7.1, "kinetic_energy_and_motion": "S 94%"}, {"frequency_cm-1": 110, "symmetry": "Au", "allowed_in": "infrared", "gruneisen_parameter": 1.6, "slope_cm-1_per_GPa": 8.9, "kinetic_energy_and_motion": "Ni 69%, S 19%"}, {"frequency_cm-1": 111, "symmetry": "Bg", "allowed_in": "Raman", "gruneisen_parameter": 1.3, "slope_cm-1_per_GPa": 7.3, "kinetic_energy_and_motion": "S 91%"}, {"frequency_cm-1": 111, "symmetry": "Bu", "allowed_in": "infrared", "gruneisen_parameter": 1.6, "slope_cm-1_per_GPa": 9.0, "kinetic_energy_and_motion": "Ni 66%, S 20%"}, {"frequency_cm-1": 137, "symmetry": "Bu", "allowed_in": "infrared", "gruneisen_parameter": 1.1, "slope_cm-1_per_GPa": 7.2, "kinetic_energy_and_motion": "S 83%"}, {"frequency_cm-1": 138, "symmetry": "Au", "allowed_in": "infrared", "gruneisen_parameter": 1.1, "slope_cm-1_per_GPa": 7.4, "kinetic_energy_and_motion": "S 76%"}, {"frequency_cm-1": 140, "symmetry": "Bg", "allowed_in": "Raman", "gruneisen_parameter": 1.5, "slope_cm-1_per_GPa": 10.5, "kinetic_energy_and_motion": "S 98%"}, {"frequency_cm-1": 141, "symmetry": "Ag", "allowed_in": "Raman", "gruneisen_parameter": 1.5, "slope_cm-1_per_GPa": 10.3, "kinetic_energy_and_motion": "S 96%"}, {"frequency_cm-1": 144, "symmetry": "Bu", "allowed_in": "infrared", "gruneisen_parameter": 0.6, "slope_cm-1_per_GPa": 4.5, "kinetic_energy_and_motion": "S 68%, Ni 27%"}, {"frequency_cm-1": 144, "symmetry": "Au", "allowed_in": "infrared", "gruneisen_parameter": 0.7, "slope_cm-1_per_GPa": 5.1, "kinetic_energy_and_motion": "S 70%, Ni 26%"}, {"frequency_cm-1": 172, "symmetry": "Au", "allowed_in": "infrared", "gruneisen_parameter": 0.72, "slope_cm-1_per_GPa": 6.1, "kinetic_energy_and_motion": "S 75%, Ni 19%"}, {"frequency_cm-1": 173, "symmetry": "Bu", "allowed_in": "infrared", "gruneisen_parameter": 0.68, "slope_cm-1_per_GPa": 5.8, "kinetic_energy_and_motion": "S 76%, Ni 18%"}, {"frequency_cm-1": 177, "symmetry": "Au", "allowed_in": "infrared", "gruneisen_parameter": 0.73, "slope_cm-1_per_GPa": 6.3, "kinetic_energy_and_motion": "S 83%"}, {"frequency_cm-1": 177, "symmetry": "Bu", "allowed_in": "infrared", "gruneisen_parameter": 0.79, "slope_cm-1_per_GPa": 6.8, "kinetic_energy_and_motion": "S 80%"}, {"frequency_cm-1": 186, "symmetry": "Bg", "allowed_in": "Raman", "gruneisen_parameter": 0.59, "slope_cm-1_per_GPa": 5.4, "kinetic_energy_and_motion": "S 95%"}, {"frequency_cm-1": 186, "symmetry": "Ag", "allowed_in": "Raman", "gruneisen_parameter": 0.68, "slope_cm-1_per_GPa": 6.2, "kinetic_energy_and_motion": "S 94%"}, {"frequency_cm-1": 187, "symmetry": "Ag", "allowed_in": "Raman", "gruneisen_parameter": 0.5, "slope_cm-1_per_GPa": 4.6, "kinetic_energy_and_motion": "S 96%"}, {"frequency_cm-1": 189, "symmetry": "Bg", "allowed_in": "Raman", "gruneisen_parameter": 0.6, "slope_cm-1_per_GPa": 5.5, "kinetic_energy_and_motion": "S 95%"}, {"frequency_cm-1": 218, "symmetry": "Bu", "allowed_in": "infrared", "gruneisen_parameter": 0.48, "slope_cm-1_per_GPa": 5.1, "kinetic_energy_and_motion": "Ni 64%, S 28%"}, {"frequency_cm-1": 218, "symmetry": "Au", "allowed_in": "infrared", "gruneisen_parameter": 0.48, "slope_cm-1_per_GPa": 5.1, "kinetic_energy_and_motion": "Ni 62%, S 29%"}, {"frequency_cm-1": 219, "symmetry": "Ag", "allowed_in": "Raman", "gruneisen_parameter": 0.36, "slope_cm-1_per_GPa": 3.9, "kinetic_energy_and_motion": "S 90%"}, {"frequency_cm-1": 220, "symmetry": "Bg", "allowed_in": "Raman", "gruneisen_parameter": 0.37, "slope_cm-1_per_GPa": 4.0, "kinetic_energy_and_motion": "S 90%"}, {"frequency_cm-1": 223, "symmetry": "Au", "allowed_in": "infrared", "gruneisen_parameter": 0.47, "slope_cm-1_per_GPa": 5.1, "kinetic_energy_and_motion": "S 76%, Ni 18%"}, {"frequency_cm-1": 224, "symmetry": "Bu", "allowed_in": "infrared", "gruneisen_parameter": 0.46, "slope_cm-1_per_GPa": 5.0, "kinetic_energy_and_motion": "S 78%, Ni 17%"}, {"frequency_cm-1": 243, "symmetry": "Bu", "allowed_in": "infrared", "gruneisen_parameter": 0.16, "slope_cm-1_per_GPa": 1.9, "kinetic_energy_and_motion": "S 86%"}, {"frequency_cm-1": 245, "symmetry": "Au", "allowed_in": "infrared", "gruneisen_parameter": 0.2, "slope_cm-1_per_GPa": 2.4, "kinetic_energy_and_motion": "S 85%"}, {"frequency_cm-1": 245, "symmetry": "Ag", "allowed_in": "Raman", "gruneisen_parameter": 0.15, "slope_cm-1_per_GPa": 1.8, "kinetic_energy_and_motion": "S 76%, P 24%"}, {"frequency_cm-1": 247, "symmetry": "Bg", "allowed_in": "Raman", "gruneisen_parameter": 0.19, "slope_cm-1_per_GPa": 2.3, "kinetic_energy_and_motion": "S 76%, P 24%"}, {"frequency_cm-1": 272, "symmetry": "Au", "allowed_in": "infrared", "gruneisen_parameter": 0.01, "slope_cm-1_per_GPa": 0.2, "kinetic_energy_and_motion": "S 49%, P 44%"}, {"frequency_cm-1": 272, "symmetry": "Bu", "allowed_in": "infrared", "gruneisen_parameter": 0.02, "slope_cm-1_per_GPa": 0.2, "kinetic_energy_and_motion": "S 50%, P 44%"}, {"frequency_cm-1": 275, "symmetry": "Bg", "allowed_in": "Raman", "gruneisen_parameter": 0.1, "slope_cm-1_per_GPa": 1.4, "kinetic_energy_and_motion": "S 79%, P 20%"}, {"frequency_cm-1": 275, "symmetry": "Ag", "allowed_in": "Raman", "gruneisen_parameter": 0.12, "slope_cm-1_per_GPa": 1.6, "kinetic_energy_and_motion": "S 79%, P 21%"}, {"frequency_cm-1": 396, "symmetry": "Bg", "allowed_in": "Raman", "gruneisen_parameter": 0.23, "slope_cm-1_per_GPa": 4.4, "kinetic_energy_and_motion": "S 79%, P 21%"}, {"frequency_cm-1": 397, "symmetry": "Ag", "allowed_in": "Raman", "gruneisen_parameter": 0.24, "slope_cm-1_per_GPa": 4.8, "kinetic_energy_and_motion": "S 79%, P 21%"}, {"frequency_cm-1": 455, "symmetry": "Au", "allowed_in": "infrared", "gruneisen_parameter": 0.17, "slope_cm-1_per_GPa": 3.7, "kinetic_energy_and_motion": "S 80%, P 20%; stretches P–S"}, {"frequency_cm-1": 455, "symmetry": "Bu", "allowed_in": "infrared", "gruneisen_parameter": 0.16, "slope_cm-1_per_GPa": 3.6, "kinetic_energy_and_motion": "S 79%, P 20%; stretches P–S"}, {"frequency_cm-1": 565, "symmetry": "Ag", "allowed_in": "Raman", "gruneisen_parameter": 0.14, "slope_cm-1_per_GPa": 4.0, "kinetic_energy_and_motion": "P 62%, S 38%; stretches P–S"}, {"frequency_cm-1": 567, "symmetry": "Bg", "allowed_in": "Raman", "gruneisen_parameter": 0.18, "slope_cm-1_per_GPa": 4.9, "kinetic_energy_and_motion": "P 74%, S 26%"}, {"frequency_cm-1": 569, "symmetry": "Ag", "allowed_in": "Raman", "gruneisen_parameter": 0.2, "slope_cm-1_per_GPa": 5.5, "kinetic_energy_and_motion": "P 76%, S 24%"}, {"frequency_cm-1": 573, "symmetry": "Bg", "allowed_in": "Raman", "gruneisen_parameter": 0.18, "slope_cm-1_per_GPa": 5.0, "kinetic_energy_and_motion": "P 63%, S 37%; stretches P–S"}, {"frequency_cm-1": 590, "symmetry": "Au", "allowed_in": "infrared", "gruneisen_parameter": 0.17, "slope_cm-1_per_GPa": 4.9, "kinetic_energy_and_motion": "P 58%, S 41%; stretches P–S"}, {"frequency_cm-1": 598, "symmetry": "Ag", "allowed_in": "Raman", "gruneisen_parameter": 0.12, "slope_cm-1_per_GPa": 3.5, "kinetic_energy_and_motion": "P 63%, S 37%; stretches P–S"}, {"frequency_cm-1": 599, "symmetry": "Bu", "allowed_in": "infrared", "gruneisen_parameter": 0.16, "slope_cm-1_per_GPa": 4.7, "kinetic_energy_and_motion": "P 58%, S 41%; stretches P–S"}, {"frequency_cm-1": 600, "symmetry": "Bg", "allowed_in": "Raman", "gruneisen_parameter": 0.12, "slope_cm-1_per_GPa": 3.6, "kinetic_energy_and_motion": "P 64%, S 36%; stretches P–S"}, {"frequency_cm-1": 612, "symmetry": "Bu", "allowed_in": "infrared", "gruneisen_parameter": 0.16, "slope_cm-1_per_GPa": 4.9, "kinetic_energy_and_motion": "P 61%, S 39%; stretches P–S"}, {"frequency_cm-1": 617, "symmetry": "Au", "allowed_in": "infrared", "gruneisen_parameter": 0.17, "slope_cm-1_per_GPa": 5.1, "kinetic_energy_and_motion": "P 62%, S 38%; stretches P–S"}], "bulk_modulus_GPa": 20, "percent_change_of_axes_for_1_percent_of_volume": {"a": 0.16, "b": 0.37, "c": 0.33}}, "structure": {"cell": {"a": 5.913, "b": 12.642, "c": 9.361, "beta": 125.67}, "sites": [["Cs", "4e", 0.2935, 0.1722, 0.5298], ["Ni", "2a", 0, 0, 0], ["P", "4e", 0.3306, 0.539, 0.3783], ["S", "4e", 0.0196, 0.0689, 0.7619], ["S", "4e", 0.2068, 0.658, 0.4628], ["S", "4e", 0.4827, 0.0757, 0.2386]], "relaxed_in": "r²SCAN+rVV10", "starting_structure": "a measured one from the Crystallography Open Database"}, "ground_state": {"method": "r²SCAN+rVV10", "program": "dft", "energy_above_hull_meV_per_atom": 0, "magnetic_order": "antiferromagnetic"}, "notes_on_the_results": {"notes": ["A separate calculation of its harmonic spectrum, by frozen waves, found no imaginary mode at its own wavevectors."]}, "run_times": {"this_property": ["r²SCAN+rVV10 relaxation in a fixed cell, 7 runs (44 atoms, 45 k-points, spin-polarised): from 49 s (1 step) to 2.7 min (6 steps) on 16 vCPUs (AMD EPYC), summing to 12 min.", "r²SCAN+rVV10 finite-difference Γ-point phonons with their ground state, 3 runs (44 atoms, 16 k-points, spin-polarised): 25 to 48 min each on 16 vCPUs (Intel Xeon), summing to 2.0 h.", "Together these used 35 vCPU-hours."]}}